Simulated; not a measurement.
{"formula": "Fe5O2F8", "space_group": "P2_1/c", "property": "Bader charges", "method": {"name": "r²SCAN+U (U = 2.5 eV on Fe), with Bader's analysis of the density", "program": "our DFT code", "known_error": "In our tests on over 100 crystals, our DFT code's and VASP's mean charges of an element differed by 0.01 e in the median, and by about 0.3 e at most, in perchlorates, where our DFT code's match a calculation with all the electrons."}, "notes": ["Sites are numbered by element in the order of the structure's list, and are given only where an element's atoms differ by 0.05 e or more.", "A Bader charge is not an oxidation state: in a salt it's usually smaller, and in an alloy it also counts how the atoms share the space.", "Our own script averages the atoms' charges, and gives any maximum of the density on a bond between two like atoms of a non-metal or metalloid to those atoms.", "The remaining notes are on the crystal's structure and ground state.", "In our tests on five chlorides and bromides, the gap in r²SCAN with a U was up to 1.5 eV too narrow. We have tested no fluoride, whose gap may be several eV too narrow.", "r²SCAN+U can choose the wrong magnetic order, or give one to a crystal that really has none."], "values": {"mean_charges_e": {"Fe": 1.76, "O": -1.23, "F": -0.79}, "charges_of_unlike_sites_e": {"Fe1": 1.56, "Fe2": 2.03, "Fe3": 1.58}, "mean_basin_volumes_Å3": {"Fe": 9.0, "O": 14.3, "F": 12.8}}, "structure": {"cell": {"a": 7.841, "b": 4.675, "c": 10.768, "beta": 116.95}, "sites": [["Fe", "2a", 0, 0, 0], ["Fe", "4e", 0.1992, 0.0344, 0.7812], ["Fe", "4e", 0.3749, 0.0163, 0.5886], ["O", "4e", 0.1752, 0.2049, 0.6207], ["F", "4e", 0.0043, 0.7262, 0.683], ["F", "4e", 0.2256, 0.6741, 0.4565], ["F", "4e", 0.391, 0.1974, 0.4133], ["F", "4e", 0.4048, 0.7062, 0.278]], "relaxed_in": "r²SCAN+U (U = 2.5 eV on Fe)", "starting_structure": "a calculated one from the Alexandria database"}, "ground_state": {"method": "r²SCAN+U", "program": "our DFT code", "energy_above_hull_meV_per_atom": 47, "magnetic_order": "ferrimagnetic"}, "run_times": {"this_property": ["Our DFT code, r²SCAN+U single point with Bader charges (30 atoms, 120 k-points, spin-polarised): 2.1 min on 16 vCPUs (Intel Xeon)."]}}